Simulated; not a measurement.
{"formula": "BaLa2CuS4", "space_group": "Cmcm", "property": "band gap", "method": {"name": "HSE06, without phonons or spin–orbit coupling", "program": "dft", "known_error": "In our tests HSE06 closed several narrow gaps, of up to 0.3 eV, and an optical one of 0.75 eV. A zero can also be false where the real crystal has a lower symmetry."}, "notes": ["The calculation keeps the crystal's symmetry, so it could miss a gap that needs orbitals or charges to order, or atoms to pair."], "values": {"band_gap_eV": 0.0}, "structure": {"cell": {"a": 4.104, "b": 13.8, "c": 14.123}, "sites": [["Ba", "4c", 0, 0.1081, 0.25], ["La", "8f", 0, 0.3685, 0.0575], ["Cu", "4c", 0, 0.839, 0.25], ["S", "4a", 0, 0, 0], ["S", "4c", 0, 0.4307, 0.25], ["S", "8f", 0, 0.2697, 0.6233]], "relaxed_in": "r²SCAN+rVV10", "starting_structure": "a calculated one from the Alexandria database"}, "ground_state": {"method": "r²SCAN+rVV10", "program": "dft", "energy_above_hull_meV_per_atom": 116, "band_gap_eV": 0.0, "magnetic_order": "none"}, "run_times": {"this_property": ["HSE06 single point with band energies (16 atoms, 40 k-points, bands at 7 k-points): 39 s on 32 vCPUs (Intel Xeon).", "HSE06 single point (16 atoms, 40 k-points): 29 s on 32 vCPUs (Intel Xeon).", "Together these used 36 vCPU-minutes."]}}